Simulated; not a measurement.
{"formula": "La3Bi2Sb", "space_group": "Immm", "property": "band gap", "method": {"name": "HSE06, without phonons or spin–orbit coupling, but for the values that name the coupling", "program": "dft", "known_error": "In our tests HSE06 closed several narrow gaps, of up to 0.3 eV, and an optical one of 0.75 eV. A zero can also be false where the real crystal has a lower symmetry."}, "structure": {"cell": {"a": 4.662, "b": 6.595, "c": 13.988}, "sites": [["La", "2a", 0, 0, 0], ["La", "4i", 0, 0, 0.336], ["Bi", "4j", 0.5, 0, 0.1674], ["Sb", "2d", 0.5, 0, 0.5]], "relaxed_in": "r²SCAN+rVV10", "starting_structure": "a calculated one from the Alexandria database"}, "values": {"band_gap_eV": 0.0, "band_gap_with_spin_orbit_eV": 0.0}, "ground_state": {"method": "r²SCAN+rVV10", "program": "dft", "energy_above_hull_meV_per_atom": 1, "band_gap_eV": 0.0, "band_gap_with_spin_orbit_eV": 0.0, "magnetic_order": "none"}, "notes_on_the_results": {"notes": ["The valence and conduction bands overlap, by at least 0.41 eV.", "When HSE06 is made self-consistent with spin–orbit coupling, any gap is still under 0.05 eV.", "The remaining notes are on the crystal's structure and ground state.", "Spin–orbit coupling takes the ground state's density of states at the Fermi level from 0.08 to 0.14 per eV per atom."]}, "run_times": {"this_property": ["HSE06 single point (6 atoms, 72 k-points): 16 s on 16 vCPUs (AMD EPYC).", "HSE06+SOC single point with band energies (6 atoms, 72 k-points, bands at 1 k-point): 2.1 min on 16 vCPUs (AMD EPYC).", "Together these used 37 vCPU-minutes."]}}